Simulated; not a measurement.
{"series": "C adatoms on faces of Rh", "what_changes": "the face", "about": "These values are gathered from the members' own records, and the series may have further members that aren't given here. A pair of members is compared in the methods that have both. The methods disagree on it if two put it in opposite orders, each by more than any stated margin, and it's otherwise too close to tell if one is within that margin. Signs are counted likewise. A percentage is null where the mean size is within the margin. Agreement between methods doesn't show that they're right.", "quantities": [{"quantity": "barrier for hopping, in the easiest direction, in eV", "methods_and_checks": ["Plane-wave PAW in the DFT code. Sites and paths were searched on a learned potential that was corrected to each member's first method, and were converged in every semilocal one, while any hybrid's values are single points. A barrier for hopping is the highest saddle on the lowest route that was found from the adatom's lowest site to a copy of it, less that site's energy. On flat faces, mostly of metals, r²SCAN+rVV10's barriers have a median error of 26% against 87 measurements, which misses our mark of 20%."], "members": [{"member": "Rh(100)", "note": "Its own record lists a doubt.", "r²SCAN+rVV10": 1.432, "PBEsol": 1.605, "RPBE": 1.332}, {"member": "Rh(110)", "note": "Its own record lists a doubt.", "PBEsol": 0.84, "r²SCAN+rVV10": 0.827, "RPBE": 0.855}, {"member": "Rh(111)", "note": "Its own record lists a doubt.", "PBEsol": 0.738, "r²SCAN+rVV10": 0.694, "RPBE": 0.671}], "agreement": {"margin": 0.02, "all methods": {"on_each_member's_sign": {"agree": 3, "disagree": 0}, "on_each_pair's_order": {"agree": 3, "disagree": 0}}, "PBEsol against r²SCAN+rVV10": {"on_each_member's_sign": {"agree": 3, "disagree": 0}, "on_each_pair's_order": {"agree": 3, "disagree": 0}, "mean_difference": 0.0767, "mean_absolute_difference_as_percent_of_the_mean_size": 7.8, "mean_absolute_difference_in_changes_between_members_as_percent_of_their_mean_size": 21.7}, "RPBE against r²SCAN+rVV10": {"on_each_member's_sign": {"agree": 3, "disagree": 0}, "on_each_pair's_order": {"agree": 3, "disagree": 0}, "mean_difference": -0.0317, "mean_absolute_difference_as_percent_of_the_mean_size": 5.1, "mean_absolute_difference_in_changes_between_members_as_percent_of_their_mean_size": 17.3}}}, {"quantity": "adsorption energy, in eV", "methods_and_checks": ["Plane-wave PAW in the DFT code. Sites and paths were searched on a learned potential that was corrected to each member's first method, and were converged in every semilocal one, while any hybrid's values are single points. An adsorption energy is from the clean slab and the free atom, and is negative where the atom binds. Against 26 measured adsorption energies of metal atoms, nearly all on metals, r²SCAN+rVV10's median error is 26% (0.53 eV; always guessing the measured median gives 15%), and it binds too strongly in 21. That misses our mark of 10%."], "members": [{"member": "Rh(100)", "note": "Its own record lists a doubt.", "r²SCAN+rVV10": -8.187, "PBEsol": -8.84, "RPBE": -7.715}, {"member": "Rh(110)", "note": "Its own record lists a doubt.", "PBEsol": -8.274, "r²SCAN+rVV10": -7.545, "RPBE": -7.231}, {"member": "Rh(111)", "note": "Its own record lists a doubt.", "PBEsol": -7.965, "r²SCAN+rVV10": -7.357, "RPBE": -6.999}], "agreement": {"margin": 0.02, "all methods": {"on_each_member's_sign": {"agree": 3, "disagree": 0}, "on_each_pair's_order": {"agree": 3, "disagree": 0}}, "PBEsol against r²SCAN+rVV10": {"on_each_member's_sign": {"agree": 3, "disagree": 0}, "on_each_pair's_order": {"agree": 3, "disagree": 0}, "mean_difference": -0.663, "mean_absolute_difference_as_percent_of_the_mean_size": 8.6, "mean_absolute_difference_in_changes_between_members_as_percent_of_their_mean_size": 14.6}, "RPBE against r²SCAN+rVV10": {"on_each_member's_sign": {"agree": 3, "disagree": 0}, "on_each_pair's_order": {"agree": 3, "disagree": 0}, "mean_difference": 0.381, "mean_absolute_difference_as_percent_of_the_mean_size": 5.0, "mean_absolute_difference_in_changes_between_members_as_percent_of_their_mean_size": 19.0}}}]}